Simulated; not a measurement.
{"formula": "Cu2In2Se3S", "space_group": "C2", "property": "point defect", "of": {"defect": "Mg on Cu's site"}, "method": {"name": "r²SCAN supercell at one k-point, searched from several starting structures in PBEsol, corrected for its size, and set against HSE06's band edges", "program": "VASP 6.6.1, with our DFT code for the band edges and the permittivity, and pydefect 0.10.1 for the correction", "known_error": "Twenty donors' levels were 0.15 eV from measured ones on average, but the seven deeper than 0.1 eV were 0.4 off and the worst 1.4; formation energies were 0.5 eV off for Schottky and Frenkel pairs, nearly all in halides, and a like calculation of neutral oxygen vacancies was 0.8 eV off."}, "notes": ["The remaining notes are on the crystal's structure and ground state.", "r²SCAN puts Cu's and Ag's filled d levels too high, so such a compound's gap is typically 0.6 to 1.1 eV too narrow, and can close."], "caution": "Some of these results are doubtful; see the notes after them.", "structure": {"cell": {"a": 12.878, "b": 5.727, "c": 5.736, "beta": 116.42}, "sites": [["Cu", "4c", 0.118, 0, 0.8516], ["In", "4c", 0.1237, 0.4808, 0.3776], ["Se", "2a", 0, 0.7674, 0], ["Se", "4c", 0.2502, 0.2362, 0.2175], ["S", "2b", 0, 0.215, 0.5]], "relaxed_in": "r²SCAN", "starting_structure": "a calculated one, made by putting other elements into a structure from the Materials Project or the Crystallography Open Database and relaxing it with the learned potential PET-OMat"}, "values": {"host_band_gap_eV": 0.88, "stable_charges": [1, 0], "further_charges_may_be_stable": true, "transition_levels": [{"charges": "+1/0", "above_valence_band_eV": 0.87, "below_conduction_band_eV": 0.01, "kind": "shallow donor"}], "formation_energy_with_fermi_level_at_valence_band_top_eV": {"+1": -0.22, "0": 0.65}, "formation_energy_with_fermi_level_in_mid_gap_eV": 0.22, "growth_for_these_energies": {"favours_the_defect": "most", "chemical_potentials_from_elements_at_0_K_eV": {"Mg": -2.32, "Cu": 0.0}, "in_equilibrium_with": ["solid CuInS₂ from the Materials Project", "solid CuInSe₂ from the Materials Project", "solid InSe from the Materials Project", "solid MgS from the Materials Project"]}}, "ground_state": {"method": "r²SCAN", "program": "our DFT code", "energy_above_hull_meV_per_atom": 2, "magnetic_order": "none"}, "notes_on_the_results": {"notes": ["Charges from +1 to −1 were calculated, in a supercell of 48 atoms whose images lie 10.7 Å apart. There, at one mean-value k-point, away from Γ, VASP relaxed ten defect structures with PBEsol, and then, with r²SCAN, the best at each charge that the defect held. A relaxation stops, often at its first step in the second functional, once it is predicted to gain under 4 meV more in the first or 8 meV in the second, and that gain is counted. One that runs out of steps may have up to 50 meV left. The size correction (after Kumagai and Oba) uses a static permittivity of 12.3 to 13.2 by axis, from our DFT code's perturbation theory with r²SCAN. That functional gives this crystal a direct gap of only 0.15 eV, so the permittivity is a rough one, from a coarse k-mesh that avoids the points of high symmetry.", "Aligned by the mean electrostatic potential, HSE06's valence-band top lies 0.60 eV below r²SCAN's, and its conduction-band bottom 0.13 eV above r²SCAN's, whose gap is 0.15 eV with the supercell's settings. Unless it is said below, a deep level stays put while those edges move, so its depth changes by that edge's shift.", "The level (+1/0) is shallow: no deeper state of its electron was found by a search that began in PBEsol, and a hydrogen-like model with a calculated band mass of 0.084 free-electron masses binds it by under 0.01 eV.", "At a charge of +1, it has 1 S at 2.43 Å and 3 Se at 2.54 Å, where Cu had 1 S at 2.27 Å and 3 Se at 2.44 Å.", "These energies put the crystal 2 meV per atom above its competing phases of other formulas, which is within the functional's error, so it is taken as level with them, which narrows the chemical potentials' range or fixes them.", "At a charge of −1 the extra electrons spread widely from each of the search's usual starting structures that settled in PBEsol, whose conduction band lies too low. So four distorted starting structures were relaxed again at a k-point where that band lies 0.49 eV higher. The lowest structure that kept those electrons localised wasn't the best at that charge back at the usual k-point. A DX centre isn't ruled out.", "With the Fermi level less than 0.22 eV above the valence-band top its energy is below zero, so it would form until it had pushed the Fermi level back.", "With so narrow a gap in r²SCAN the bands are far from parabolic, so the band mass is rough, and so is a shallow level's depth. Only the nearest neighbours are listed, so longer bonds may be left out."]}, "run_times": {"this_property": ["Our DFT code, r²SCAN single point (8 atoms, 48 k-points): 13 s on 4 vCPUs (AMD EPYC).", "Our DFT code, HSE06 single point, 2 runs (8 atoms, 75 k-points): 71 s to 1.7 min each on 16 vCPUs (AMD EPYC).", "Our DFT code, HSE06 single point with band energies (8 atoms, 75 k-points, bands at 5 k-points): 98 s on 16 vCPUs (AMD EPYC).", "Our DFT code, r²SCAN single point with band energies (8 atoms, 5×5×5 k-mesh, bands at 4 k-points): 17 s on 4 vCPUs (AMD EPYC).", "Our DFT code, r²SCAN DFPT permittivity and Born charges with their ground state (8 atoms, 50 k-points): 2.9 min on 16 vCPUs (AMD EPYC).", "Our DFT code, r²SCAN DFPT Γ-point phonons with their ground state (8 atoms, 50 k-points): 15 min on 16 vCPUs (AMD EPYC).", "pydefect, finite-size charge corrections, 10 runs: 2 to 3 s each on 4 vCPUs, summing to 22 s.", "Its runs, timed or not, include those on the perfect crystal, and any on an element, but not those behind its hull of competing phases."]}}